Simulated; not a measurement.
{"step": "CHCHC(CHC)CHC* → CCHC(CHC)CHC* + H*", "face": "Co(0001)", "about": "Part of a network of reactions for the thermal atomic layer deposition of Co on itself. The slab was cut from the crystal at rev-vdW-DF2's lattice (a = 2.478, c = 4.003 Å), and is 6.0 Å thick, with its lowest 50% of atoms held. It's a magnet in rev-vdW-DF2, with up to 1.7 μB on an atom, and the learned potentials that proposed its structures take no spin. In rev-vdW-DF2's tests of this slab with Cl, CO and an adatom, a finer k-mesh than the energies' moved an energy of adsorption by up to 0.02 eV (1.2%), a wider cell (where the site was the same) by 0.01 eV (0.7%), and more held layers by 0.02 eV (0.9%), where the percentages are of those energies' mean size. r²SCAN+rVV10 makes the clean slab a stronger magnet than rev-vdW-DF2 does (1.80 μB an atom against 1.67), and can stand apart on it: counted from CH₄ and H₂, it puts a C atom 0.67 eV higher, against at most 0.13 on the pure metals without spin.", "method": "Plane-wave PAW DFT in our DFT code. rev-vdW-DF2 made the structures and vibrations, from starts that learned potentials proposed, and r²SCAN+rVV10, optB88-vdW and RPBE are single points on those structures. optB88-vdW is close kin to rev-vdW-DF2, so their agreement shows little, and RPBE has no dispersion, so it binds large fragments too weakly. A star marks what is adsorbed. Each fragment is alone in its cell on a clean face, where a film that grows is crowded and rough. Energies are electronic, with no zero-point energy unless they say so. The slab is Co64, with its lowest 32 atoms held, in a cell of 0.85 nm² by 22.5 Å, with a dipole correction. Its k-mesh is 2×2 shifted for structures and 3×3 shifted for energies, which are extrapolated from a Gaussian smearing of 0.2 eV. Each energy had a search for lower electronic states. rev-vdW-DF2's also tested for a magnet, and the other methods have spin only where it found one. Wavenumbers are with the slab held still, so by the reduced mass the stretch of a bond to one of its atoms is too low, by up to about half where that atom is much the lighter. Reactants and products are each at their lowest found, and apart, from runs that aren't among those timed here. Atoms count as bonded within 1.22 times the sum of their covalent radii plus 0.1 Å, and hollows of different stacking aren't told apart.", "search": "The learned potential PET-MAD began 18 scans and 40 guesses with the bonds half made, and refined the lowest, which it also tried at 24 other places. Another learned potential climbed from 32 copies of the lowest tops. DFT tried 2 of the lowest paths, and a lower one may exist. Moves between sites and conformers are taken to be faster than the step. One calculator jumped between all these structures, which is the likely cause of any warning on its trajectory's energy.", "known_errors": ["Against 15 barriers of small molecules on Ru, Rh, Ir and NiAl, derived from measurements (three are those of functionals that match molecular beams, one of them RPBE), the mean absolute error was 0.41 eV (46% of the mean size) in rev-vdW-DF2, 0.50 (55%) in r²SCAN+rVV10, 0.35 (39%) in optB88-vdW and 0.16 (18%) in RPBE. On average rev-vdW-DF2 put the 7 from the gas 0.56 eV (77%) too low, the 5 splittings on the surface 0.29 eV (31%) too low and the 3 recombinations 0.28 eV (22%) too high. In rev-vdW-DF2, 29 differences between them of over 0.2 eV (0.87 on average) were 58% off, and 86% had the right sign. So rev-vdW-DF2 missed our pass mark (0.2 eV and 25%, with differences under 50% off and 85% right in sign). RPBE met it. Trends between faces are barely tested. No measured case had a halogen, a precursor or a large ligand, or was on Mo or a silicide.", "A random 162 steps were searched again on PET-MAD alone, about three times as hard and from another seed. In rev-vdW-DF2 its top was over 0.1 eV lower (about 14% of a typical barrier) in 24, and that much higher in 11. Only 10 of the lower ones were converged saddles that lead to the products, and those were at most 0.5 eV lower.", "As a test of the program alone, VASP made r²SCAN+rVV10 single points on the same structures for 1099 steps of smaller fragments without spin. Its barriers differed from our DFT code's by a mean 0.004 eV (0.6% of their mean size), and by at most 0.03."], "outcome": "The top is a saddle that was converged on DFT's forces, with a negative curvature along its mode. DFT relaxations from its two sides gave the structures before and after it. Those could stop at 0.05 eV/Å, so either may be a shelf and no true minimum.", "top_above_the_reactants_eV": {"rev-vdW-DF2": 0.52, "r²SCAN+rVV10": 0.75, "optB88-vdW": 0.57, "RPBE": 0.62, "range": "0.23 eV, 37% of their mean size (0.23 eV without RPBE)"}, "reaction_energy_eV": {"rev-vdW-DF2": 0.02, "r²SCAN+rVV10": 0.19, "optB88-vdW": 0.05, "RPBE": 0.09, "range": "0.17 eV, of values near zero (0.17 eV without RPBE)", "signs": "too near zero to tell"}, "rates": {"about": "By transition-state theory, at kT/h over the highest in free energy of the top and the two sides, with no tunnelling, diffusion or count of equivalent paths. Where two fragments meet, a constant is per site, and is to be multiplied by both coverages. The adsorbate's atoms vibrate harmonically on a rigid slab, with imaginary modes and those under 50 cm⁻¹ raised to that, which understates the entropy of what is loosely bound.", "°C": [200, 300, 400], "forward": {"rev-vdW-DF2_zero_point_change_to_the_top_eV": -0.13, "rev-vdW-DF2_prefactor_over_the_top_at_300_°C_per_s": "1.0e+13", "log10_rate_constant_per_s": {"rev-vdW-DF2": [8.7, 9.5, 10.1], "r²SCAN+rVV10": [6.3, 7.5, 8.4], "optB88-vdW": [8.2, 9.1, 9.7], "RPBE": [7.7, 8.7, 9.4], "range": [2.4, 2.0, 1.7], "range_without_RPBE": [2.4, 2.0, 1.7]}}, "backward": {"rev-vdW-DF2_zero_point_change_to_the_top_eV": -0.03, "rev-vdW-DF2_prefactor_over_the_top_at_300_°C_per_s": "1.3e+13", "log10_rate_constant_per_s": {"rev-vdW-DF2": [8.0, 9.0, 9.6], "r²SCAN+rVV10": [7.4, 8.5, 9.2], "optB88-vdW": [7.9, 8.8, 9.5], "RPBE": [7.8, 8.8, 9.5], "range": [0.6, 0.5, 0.4], "range_without_RPBE": [0.6, 0.5, 0.4]}}}, "in_rev-vdW-DF2": {"apart": {"CHCHC(CHC)CHC*": "C to 3 Co (×3); C to 1 Co (×4)", "CCHC(CHC)CHC*": "C to 3 Co (×3); C to 1 Co (×3)", "H*": "H to 3 Co"}, "along_the_path": {"before": {"eV_against_the_top_on_the_structures_mesh": -0.38, "parting_C10–H11_Å": 1.14, "bonded": "C to 3 Co (×3); C to 1 Co (×3)"}, "top": {"eV_against_the_top_on_the_structures_mesh": 0.0, "parting_C10–H11_Å": 1.65, "bonded": "C to 3 Co (×3); C to 1 Co (×4); H to 1 Co"}, "after": {"eV_against_the_top_on_the_structures_mesh": -0.5, "parting_C10–H11_Å": 2.79, "bonded": "C to 3 Co (×3); C to 1 Co (×3); H to 3 Co"}}, "at_the_top": {"bonds_to_the_slab_Å": {"C1–Co(s)": [1.88, 1.9, 1.91], "C2–Co(s)": [2.09], "C4–Co(s)": [2.37], "C5–Co(s)": [2.04], "C7–Co(s)": [1.87, 1.88, 1.92], "C8–Co(s)": [2.03], "C10–Co(s)": [1.83, 1.88, 1.96], "H11–Co(s)": [1.52]}, "own_bonds_Å": {"C1–C2": 1.43, "C2–C4": 1.48, "C4–C5": 1.48, "C5–C7": 1.42, "C4–C8": 1.45, "C8–C10": 1.42}, "bader_charge_e": -1.65, "bader_charges_e": {"C1": -0.52, "C2": -0.1, "C4": -0.05, "C5": -0.1, "C7": -0.48, "C8": -0.09, "C10": -0.42}, "work_function_eV": {"clean": 5.21, "with_it": 4.59}, "d_band_centre_of_the_bonded_atoms_when_clean_eV": -1.39, "moment_of_the_cell_μB": {"clean": 106.89, "with_it": 100.76}, "largest_move_of_a_slab_atom_Å": 0.17, "wavenumbers_cm-1": "758i 202 239 306 316 365 396 427 438 449 497 523 537 554 593 606 703 745 764 789 869 1090 1133 1139 1173 1230 1260 1296 1347 1844 3018 3025 3034", "structure_Å": "C1 0.00 0.00 1.26; C2 -1.09 -0.48 2.05; H3 -0.99 -1.37 2.68; C4 -2.40 0.20 2.00; C5 -3.65 -0.59 1.98; H6 -3.68 -1.51 2.56; C7 -4.78 -0.09 1.27; C8 -2.49 1.64 1.98; H9 -1.72 2.23 2.49; C10 -3.56 2.24 1.25; H11 -3.51 3.87 1.56; Co(s) -1.16 -0.80 -0.01; Co(s) 1.36 -0.73 0.14; Co(s) 0.12 1.43 0.06; Co(s) -2.33 1.42 -0.03; Co(s) -3.59 -0.82 -0.05; Co(s) -6.11 -0.74 0.12; Co(s) -4.86 1.43 0.17; Co(s) -3.61 3.63 0.06"}}, "doubts": ["Some of these results are doubtful; see the notes after them."], "notes_on_the_results": {"doubts": ["CHCHC(CHC)CHC* changes the cell's moment by -5.2 μB in rev-vdW-DF2, but by -2.0 in r²SCAN+rVV10, so their magnetic states may differ.", "CCHC(CHC)CHC* changes the cell's moment by -6.0 μB in rev-vdW-DF2, but by -2.5 in r²SCAN+rVV10, so their magnetic states may differ.", "The top changes the cell's moment by -6.1 μB in rev-vdW-DF2, but by -2.5 in r²SCAN+rVV10, so their magnetic states may differ."]}, "run_times": ["a search for a fragment's poses with the learned potential PET-MAD (75 atoms): 545 s on 16 vCPUs (AMD EPYC).", "a search for a step's saddles with the learned potential PET-MAD (75 atoms): 837 s on 16 vCPUs (AMD EPYC).", "rev-vdW-DF2 search for a saddle and its ends in our DFT code, with the learned potential PET-MAD choosing the steps (75 atoms): 730 s on 16 vCPUs (AMD EPYC).", "rev-vdW-DF2 relaxation of a slab in our DFT code (64 atoms): 82 s on 16 vCPUs (Intel Xeon).", "rev-vdW-DF2 single point on a slab in our DFT code, with a search for lower electronic states, 3 runs (64 to 75 atoms): 136 to 294 s each on 16 vCPUs (AMD EPYC, Intel Xeon).", "r²SCAN+rVV10 single point on a slab in our DFT code, with a search for lower electronic states, 2 runs (64 to 75 atoms): 241 to 1,294 s each on 16 vCPUs (AMD EPYC, Intel Xeon).", "optB88-vdW single point on a slab in our DFT code, with a search for lower electronic states, 2 runs (64 to 75 atoms): 183 to 277 s each on 16 vCPUs (AMD EPYC, Intel Xeon).", "RPBE single point on a slab in our DFT code, with a search for lower electronic states, 2 runs (64 to 75 atoms): 124 to 153 s each on 16 vCPUs (AMD EPYC).", "searches for saddles and their ends with a learned potential, and not DFT (75 atoms): 18 s on one shared H100.", "rev-vdW-DF2 force constants of an adsorbate by finite differences in our DFT code, 2 runs (75 atoms): 551 to 1,425 s each on 16 vCPUs (AMD EPYC, Intel Xeon)."]}